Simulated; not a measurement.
{"property": "adsorption energy", "adsorbate": "WCl5", "adsorbate_name": "tungsten pentachloride", "adsorbate_formula": "Cl5W", "surface": "bare Ta(110)", "series": ["Adsorption of compounds of W on bare Ta(110), changing the ligands", "Adsorption of the compounds MCl5 on bare Ta(110), changing the central atom M", "Adsorption of WCl5 on the close-packed faces of bare metals, changing the metal"], "definition": "The energy of the slab with one adsorbate, less those of the relaxed clean slab and the free adsorbate, so that a negative one means binding. It has no zero-point, thermal or spin–orbit term.", "method": "Plane-wave PAW DFT, with a dipole correction and Gaussian smearing of 0.2 eV, extrapolated to none. r²SCAN+rVV10 relaxed the slabs at a cutoff of 570 eV with a shifted 3×3 mesh. rev-vdW-DF2 and vdW-DF2 each relaxed the lowest structure and its references again, with no search of its own (so a looser form may be lower in it) and with the slab scaled to its own lattice, at 510 eV (570 for vdW-DF2). The free adsorbate is in a box, at Γ with 0.01 eV of smearing. The DFT code's cutoffs are the middle of a smooth edge, and its single points have its search for lower electronic states. The slab's runs have no spin, and that with the adsorbate was tested for a magnetic state.", "slab": "The slab was cut from the bulk crystal, with 4 atomic layers. The lowest 2 are held at the bulk's places. Its cell has 64 Ta, and one adsorbate on one side, which is 0.81 per nm².", "search": "The learned potential PET-MAD with D3 and another learned potential proposed poses from 208 starts and 48 further moves. DFT took a few steps in 13 trials, and went on to relax 3. The search was for the whole molecule, and didn't look for its reactions, whose products may lie much lower. Starts were put in contact, so a barrier may lie between the gas and a structure here.", "known_errors": "Against 16 measured energies of NH₃ and small organic molecules on Cu, Ag, Au and Pt, r²SCAN+rVV10 failed our check. It missed them by 0.22 eV on average (31% of their mean), always binding too strongly, and changes between like cases by 0.22 eV (42%). The other methods' errors in the energies were 11% in rev-vdW-DF2, 34% in vdW-DF2 and 55% in RPBE (4 cases). None of those adsorbates had Cl or W. Against the RPA on its own structures, on Cu, Ru, Mo and TiN, r²SCAN+rVV10 bound molecules more strongly by 0.42 eV on average (44%, in 38 cases), and atoms and radicals by 0.45 eV (12%, in 17). rev-vdW-DF2 did so by 21% and 13%. In 70 random cases, two searches that were at least as thorough as this one differed by over 0.05 eV in five (by up to 1.2 eV, or about 50%), and in a sixth only one of them found a minimum with the molecule whole. So a lower structure is missed in a few per cent or more. In 25 cases, 1.3 to 2 times the area moved the energy by 0.02 eV on average (1%), and 0.19 at most. On ten metallic faces two more held layers moved CO's and O's energies by 0.06 eV on average (2%), and by 0.13 at most.", "adsorption_energy_eV": {"r²SCAN+rVV10": -7.94, "rev-vdW-DF2": -6.95, "vdW-DF2": null}, "why_null": {"vdW-DF2": "It didn't keep this form in that functional. It is split into ClW (bonded to the surface's Ta) and 4 × Cl (bonded to the surface's Ta). Within the adsorbate 4 W–Cl bonds opened."}, "agreement": "The 2 functionals agree on the sign. They span 0.99 eV, or 12% of r²SCAN+rVV10's value.", "lower_product_from_another_start": {"about": "So in r²SCAN+rVV10 the whole adsorbate is at best metastable. The barrier to this wasn't calculated and may be high, and other products may lie lower.", "binding": "It is split into ClW (bonded to the surface's Ta) and 4 × Cl (bonded to the surface's Ta). Within the adsorbate 4 W–Cl bonds opened.", "energy_from_the_same_zero_eV": {"r²SCAN+rVV10": -10.18, "rev-vdW-DF2": -9.11, "vdW-DF2": -7.72}}, "log10_of_the_desorption_rate_per_s": {"about": "Only an estimate, which takes the binding energy for the barrier. Its prefactor of 1e16 per second is assumed, and could be off by two or three powers of ten. Each 0.1 eV of error in the energy is about another, and r²SCAN+rVV10 mostly binds too strongly, so the true rate is probably higher, and may lie outside the range. A reaction may come first.", "150 °C": {"r²SCAN+rVV10": -79, "range_over_the_functionals": [-79, -67]}, "300 °C": {"r²SCAN+rVV10": -54, "range_over_the_functionals": [-54, -45]}}, "in_r²SCAN+rVV10": {"geometry": {"about": "A bond here is a distance within 0.4 Å of the sum of two covalent radii, or 0.3 Å with H.", "binding": "Its W is bonded to 4 Ta of the surface; 4 of its Cl are each bonded to 3 Ta of the surface.", "bonds_to_the_surface": {"adsorbate W (which had bonds to 5 Cl) to surface Ta": {"ang": [2.62, 2.62, 2.95, 2.95], "bond_index_ICOBI": [0.78, 0.78, 0.4, 0.39]}, "adsorbate Cl (which had bonds to 1 W) to surface Ta": {"ang": [2.6, 2.6, 2.6, 2.61, 2.61, 2.61, 2.61, 2.61, 2.74, 2.74, 2.74, 2.74], "bond_index_ICOBI": [0.3, 0.3, 0.3, 0.3, 0.3, 0.3, 0.3, 0.3, 0.18, 0.18, 0.18, 0.18]}}, "height_of_its_lowest_W_over_the_outermost_Ta_ang": 1.91, "its_most_changed_bonds_free_and_adsorbed_ang": {"W–Cl": [[2.234, 2.556], [2.237, 2.556], [2.309, 2.556], [2.31, 2.556]]}, "largest_move_in_the_slab_but_for_H_ang": {"Ta": 0.14}, "shortest_distance_to_its_periodic_images_ang": 6.37}, "parts_of_the_energy_eV": {"straining_the_slab": 0.41, "straining_the_adsorbate": 3.26, "between_its_periodic_images_without_the_slab": 0.0, "joining_the_two_in_those_shapes": -11.61}, "rVV10's_term_within_the_whole_eV": -0.95, "bader_charges_e": {"net_on_the_adsorbate's_atoms": -2.66, "at_its_closest_bonds_before_and_after": {"adsorbate W (which had bonds to 5 Cl)": [2.25, 0.7], "adsorbate Cl (which had bonds to 1 W)": [-0.49, -0.69], "surface Ta": [-0.13, 0.3]}}, "dipole_of_the_free_adsorbate_debye": 0.58, "work_function_clean_and_covered_eV": [4.98, 5.13], "d_band_centre_of_the_clean_site_from_the_fermi_level_eV": {"Ta": 1.24}, "moments_muB": {"free_adsorbate": 1.0, "clean_slab": 0.0, "slab_with_the_adsorbate": 0.0, "of_which_on_the_adsorbate_by_hirshfeld": 0.0}, "vibrations": {"about": "Harmonic and unscaled. The slab is fixed but for atoms bonded to the adsorbate (unless 6.5 or more times as heavy as their partner), so some modes are partly the slab's. The zero-point change is with all of it fixed. The adsorbed list has only modes with over 12% of their kinetic energy on the adsorbate, so it may lack the Ta–W stretching against the surface, in which mostly the slab's lighter atom moves. Modes against the surface are rough, and those under 100 cm⁻¹ aren't listed.", "free_per_cm": [420, 410, 390, 362, 335, 188, 169, 166, 143, 108], "adsorbed_per_cm": [332, 239, 234, 228, 226, 208, 204, 198, 183, 179, 177, 175, 157, 154, 151, 148, 147, 137, 121, 121, 114, 113, 113, 111, 107, 107, 101], "change_of_zero_point_energy_on_adsorption_eV": 0.01}, "structure": {"about": "In Å, from the slab's nearest atom, with z along the outward normal.", "cell_ang": [[11.41, 0.0, 0.0], [-3.803, 10.757, 0.0], [0.0, 0.0, 28.0]], "adsorbate": ["W -1.89 1.34 1.82", "Cl -4.43 1.01 1.90", "Cl -1.90 1.35 4.19", "Cl 0.64 1.67 1.90", "Cl -1.36 -1.16 1.90", "Cl -2.43 3.84 1.90"], "nearest_atoms_of_the_slab": ["Ta 0.00 0.00 0.00", "Ta -3.79 2.68 0.00", "Ta -1.91 -2.78 -0.07", "Ta -5.77 -0.05 -0.07", "Ta -1.88 5.46 -0.07", "Ta 1.99 2.73 -0.07", "Ta -2.92 -0.12 -0.10", "Ta -0.86 2.80 -0.10", "Ta -6.70 2.71 -0.09", "Ta -4.79 5.41 -0.09", "Ta 1.01 -2.74 -0.09", "Ta 2.91 -0.04 -0.09"]}}, "as_the_other_functionals_relaxed_it": {"rev-vdW-DF2": {"lattice_longer_by_percent": 0.2, "bond_from_its_W_to_Ta_ang": 2.64}}, "orbital_levels_from_the_vacuum_eV": {"about": "An empty level within 1.2 eV of the vacuum is left out.", "r²SCAN+rVV10": {"free_adsorbate": {"highest_filled": -5.87, "lowest_empty": -5.34}}}, "runs_below": "They are those on the slab with its adsorbate, and any that ran out of memory. The references' had like inputs, and are left out with their warnings. The first steps were stopped after six on purpose, which the DFT code can call a failure.", "run_times": ["relaxations with a learned potential, and not DFT (70 atoms): 24 s on one shared H100.", "search for poses with the learned potential PET-MAD-S 1.6.0 and D3 (70 atoms): 532 s on 16 vCPUs (AMD EPYC).", "run in the DFT code that needed more memory, 7 runs: 350 to 1,808 s each on 16 vCPUs (AMD EPYC, Intel Xeon).", "r²SCAN+rVV10 first steps from several poses in the DFT code, 4 runs (70 atoms): 641 to 2,728 s each on 32 vCPUs (AMD EPYC, Intel Xeon).", "r²SCAN+rVV10 relaxation, 2 runs (70 atoms): 220 to 606 s each on 32 vCPUs (AMD EPYC).", "r²SCAN+rVV10 forces at displaced structures, for vibrations, in the DFT code (70 atoms): 25,044 s on 16 vCPUs (Intel Xeon).", "r²SCAN+rVV10 single point (70 atoms): 2,166 s on 32 vCPUs (Intel Xeon).", "r²SCAN+rVV10 single point (70 atoms): 998 s on 16 vCPUs (Intel Xeon).", "run in the DFT code that needed more memory, 9 runs: 140 to 841 s each on 8 vCPUs (AMD EPYC, Intel Xeon).", "rev-vdW-DF2 relaxation, 2 runs (70 atoms): 168 to 686 s each on 16 vCPUs (AMD EPYC, Intel Xeon).", "rev-vdW-DF2 single point, 2 runs (70 atoms): 107 to 154 s each on 16 vCPUs (AMD EPYC).", "vdW-DF2 relaxation, 2 runs (70 atoms): 467 to 861 s each on 16 vCPUs (AMD EPYC, Intel Xeon).", "vdW-DF2 single point, 2 runs (70 atoms): 112 to 136 s each on 16 vCPUs (AMD EPYC, Intel Xeon)."]}